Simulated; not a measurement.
{"formula": "Ag5S2F2", "space_group": "C2/m", "property": "plasma frequency and Fermi velocity", "method": {"name": "r²SCAN", "program": "The DFT code and BoltzTraP2 26.3.1", "known_error": "In our tests on 28 metals, its plasma frequencies missed the measured ones by 13% in the median and were mostly too high, most of all in the magnets Fe and FeSn, at 1.7 and 2.6 times the measured."}, "notes": ["BoltzTraP2 interpolated the bands from 950 irreducible k-points. The sums over the Fermi surface are at 300 K, without spin–orbit coupling. The plasma frequency is Drude's, unscreened. All electrons are taken to have one mean free path λ, which isn't calculated. Correlations that make electrons heavier are left out."], "structure": {"cell": {"a": 9.633, "b": 5.13, "c": 7.315, "beta": 115.98}, "sites": [["Ag", "2a", 0, 0, 0], ["Ag", "4i", 0.1192, 0, 0.4282], ["Ag", "4i", 0.3517, 0, 0.2108], ["S", "4i", 0.1554, 0, 0.8167], ["F", "4i", 0.3752, 0, 0.5623]], "relaxed_in": "r²SCAN", "starting_structure": "a calculated one from the Alexandria database"}, "values": {"plasma_frequency_eV": 2.21, "rms_fermi_velocity_1e5_m_per_s": 4.32, "resistivity_times_mean_free_path_1e-16_ohm_m2": 46.4, "lowest_plasma_frequency_eV": 1.08, "highest_plasma_frequency_eV": 3.22, "resistivity_times_mean_free_path_along_best_axis_1e-16_ohm_m2": 22.8, "resistivity_times_mean_free_path_along_worst_axis_1e-16_ohm_m2": 173}, "ground_state": {"method": "r²SCAN", "program": "dft", "energy_above_hull_meV_per_atom": 13, "magnetic_order": "none"}, "notes_on_the_results": {"notes": ["The plasma frequency is 3.22 eV along b, 1.78 at 7° from the normal to the ab plane and 1.08 at 7° from a, with a root mean square of 2.21. On their own k-mesh, these sums have 0.18 states per eV and atom at the Fermi level.", "The resistivity times λ is 22.8 × 10⁻¹⁶ Ω m² along b, 66.5 at 7° from the normal to the ab plane and 173 at 7° from a, with a harmonic mean of 46.4."]}, "run_times": {"this_property": ["r²SCAN single point with band energies, 5 runs (9 atoms, 288 k-points): from 10 s (bands at 140 k-points) to 20 s (bands at 950 k-points) on 16 vCPUs (AMD EPYC), summing to 64 s.", "BoltzTraP2, band interpolation and Boltzmann transport, 3 runs (9 atoms, 2 bands): from 3 s (140 irreducible k-points) to 6 s (950 irreducible k-points) on 4 vCPUs (AMD EPYC), summing to 12 s.", "Together these used 18 vCPU-minutes."]}}